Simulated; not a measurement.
{"formula": "BiSn4Te2Se", "space_group": "P2/m", "property": "Mössbauer parameters", "of": {"nucleus": "119Sn"}, "method": {"name": "r²SCAN+rVV10", "program": "dft", "known_error": "In our tests its isomer shifts missed 27 measured ones by 0.12 mm/s on average, and its splittings were typically a quarter off, and too large for tin(II)."}, "notes": ["The parameters are for atoms at rest. Velocities are for the γ ray of 23.87 keV. The splitting has the sign of eQVzz, for the excited level's tabulated quadrupole moment Q of −132 mb (Stone, IAEA, INDC(NDS)-0833, 2021). A site's number counts its element's sites in the structure's order.", "The isomer shift is against CaSnO₃ or SnO₂, from the density at the nucleus by a straight line that is fitted to the measured shifts of 27 sites. How well it ranks similar crystals hasn't been tested.", "Spin–orbit coupling is left out, which can move the gradients at and beside Bi, Sn and Te. In our tests it moved some heavy elements' by next to nothing, and Bi's in Bi₂Se₃ by over half."], "values": {"sites": {"Sn1": {"isomer_shift_mm_per_s": 3.35, "quadrupole_splitting_mm_per_s": 0.89, "Vzz_1e21_V_per_m2": -10.7, "asymmetry": 0.02, "Vzz_axis": "along its bonds to Bi and Te"}, "Sn2": {"isomer_shift_mm_per_s": 3.1, "quadrupole_splitting_mm_per_s": -0.9, "Vzz_1e21_V_per_m2": 10.8, "asymmetry": 0.14, "Vzz_axis": "along its bonds to Se and Te"}}, "mean_isomer_shift_mm_per_s": 3.22}, "structure": {"cell": {"a": 7.596, "b": 4.381, "c": 7.654, "beta": 109.54}, "sites": [["Bi", "1a", 0, 0, 0], ["Sn", "2m", 0.2602, 0, 0.7626], ["Sn", "2n", 0.2514, 0.5, 0.2413], ["Te", "1f", 0, 0.5, 0.5], ["Te", "1g", 0.5, 0, 0.5], ["Se", "1e", 0.5, 0.5, 0]], "relaxed_in": "r²SCAN+rVV10", "starting_structure": "a calculated one from the Alexandria database"}, "ground_state": {"method": "r²SCAN+rVV10", "program": "dft", "energy_above_hull_meV_per_atom": 73, "magnetic_order": "none"}, "notes_on_the_results": {"notes": ["By Löwdin's projections, Sn1's valence shell holds 1.83 s and 1.97 p electrons, of which the p orbital along the axis of Vzz holds 0.73 electrons, and the two across it 0.62 each on average; Sn2's valence shell holds 1.77 s and 2.09 p electrons, of which the p orbital along the axis of Vzz holds 0.63 electrons, and the two across it 0.73 each on average. These counts move charge from anions to cations, so they compare only between sites with like neighbours, and to about 0.03 electron. In our tests an imbalance of under 0.2 electron followed the gradient poorly. In a few test crystals an s electron was worth about +3.6 mm/s of shift, and a p electron −0.4."]}, "run_times": {"this_property": ["r²SCAN+rVV10 single point with electric field gradients, 2 runs (8 atoms): 24 s (840 k-points) and 47 s (1,760 k-points) on 16 vCPUs.", "r²SCAN+rVV10 single point (8 atoms, 384 k-points): 19 s on 16 vCPUs (AMD EPYC).", "Together these used 24 vCPU-minutes."]}}